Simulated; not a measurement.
{"formula": "LaPt2GaGe", "space_group": "P4/nmm", "property": "Bader charges", "method": {"name": "r²SCAN, with Bader's analysis of the density", "program": "our DFT code", "known_error": "In our tests on over 100 crystals, our DFT code's and VASP's mean charges of an element differed by 0.01 e in the median, and by about 0.3 e at most, in perchlorates, where our DFT code's match a calculation with all the electrons."}, "notes": ["Sites are numbered by element in the order of the structure's list, and are given only where an element's atoms differ by 0.05 e or more.", "A Bader charge is not an oxidation state: in a salt it's usually smaller, and in an alloy it also counts how the atoms share the space.", "Our own script averages the atoms' charges, and gives any maximum of the density on a bond between two like atoms of a non-metal or metalloid to those atoms.", "Electrons between the atoms, as in an electride, count as an atom's unless the density has a maximum there.", "The values leave out spin–orbit coupling."], "structure": {"origin_choice": 2, "cell": {"a": 4.359, "c": 10.25}, "sites": [["La", "2c", 0.25, 0.25, 0.2531], ["Pt", "2a", 0.75, 0.25, 0], ["Pt", "2c", 0.25, 0.25, 0.6311], ["Ga", "2b", 0.75, 0.25, 0.5], ["Ge", "2c", 0.25, 0.25, 0.8716]], "relaxed_in": "r²SCAN", "starting_structure": "a calculated one from the Open Quantum Materials Database"}, "values": {"mean_charges_e": {"La": 1.67, "Pt": -1.19, "Ga": 0.41, "Ge": 0.3}, "charges_of_unlike_sites_e": {"Pt1": -0.89, "Pt2": -1.48}, "mean_basin_volumes_Å3": {"La": 21.0, "Pt": 23.4, "Ga": 14.3, "Ge": 15.3}}, "ground_state": {"method": "r²SCAN", "program": "our DFT code", "energy_above_hull_meV_per_atom": 1, "magnetic_order": "none"}, "run_times": {"this_property": ["Our DFT code, r²SCAN single point with Bader charges (10 atoms, 432 k-points): 32 s on 4 vCPUs (AMD EPYC)."]}}